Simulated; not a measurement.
{"formula": "NiPt6Cu", "space_group": "C2/m", "property": "Bader charges", "method": {"name": "r²SCAN, with Bader's analysis of the density", "program": "our DFT code", "known_error": "In our tests on over 100 crystals, our DFT code's and VASP's mean charges of an element differed by 0.01 e in the median, and by about 0.3 e at most, in perchlorates, where our DFT code's match a calculation with all the electrons."}, "notes": ["A Bader charge is not an oxidation state: in a salt it's usually smaller, and in an alloy it also counts how the atoms share the space.", "Our own script averages the atoms' charges, and gives any maximum of the density on a bond between two like atoms of a non-metal or metalloid to those atoms.", "Electrons between the atoms, as in an electride, count as an atom's unless the density has a maximum there.", "The values leave out spin–orbit coupling.", "The remaining notes are on the crystal's structure and ground state.", "r²SCAN can give a metal moments that are too large, or that the real one lacks, and can choose the wrong order."], "values": {"mean_charges_e": {"Ni": 0.54, "Pt": -0.17, "Cu": 0.47}, "mean_basin_volumes_Å3": {"Ni": 9.9, "Pt": 15.9, "Cu": 10.0}}, "structure": {"cell": {"a": 8.639, "b": 3.874, "c": 7.686, "beta": 116.26}, "sites": [["Ni", "2a", 0, 0, 0], ["Pt", "4i", 0.2501, 0, 0.3755], ["Pt", "4i", 0.2443, 0, 0.8732], ["Pt", "4i", 0.4982, 0, 0.7544], ["Cu", "2c", 0, 0, 0.5]], "relaxed_in": "r²SCAN", "starting_structure": "a calculated one from the Alexandria database"}, "ground_state": {"method": "r²SCAN", "program": "our DFT code", "energy_above_hull_meV_per_atom": 43, "magnetic_order": "ferromagnetic"}, "run_times": {"this_property": ["Our DFT code, r²SCAN single point with Bader charges (8 atoms, 864 k-points, spin-polarised): 93 s on 16 vCPUs (Intel Xeon)."]}}